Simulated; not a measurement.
{"series": "H on the dangling bonds in a stack of Al₂O₃ on cation-terminated In₀.₅Ga₀.₅As(001)", "what_changes": "the site", "about": "These values are gathered from the members' own records, and the series may have further members that aren't given here. A pair of members is compared in the methods that have both. The methods disagree on it if two put it in opposite orders, each by more than any stated margin, and it's otherwise too close to tell if one is within that margin. Signs are counted likewise. A percentage is null where the mean size is within the margin. Agreement between methods doesn't show that they're right.", "quantities": [{"quantity": "the binding energy against the free atoms or radicals, in eV, with the Fermi level at mid-gap in In₀.₅Ga₀.₅As", "methods_and_checks": ["Plane-wave PAW DFT, with waves that fade out about a cutoff of 510 eV and end at 561, the one k-point (¼, ¼, ¼) and 0.01 eV of Gaussian smearing. The meta-GGA r²SCAN and the screened hybrid HSE06 each relaxed all the atoms, at a fixed lattice. The learned potential PET-MAD proposed the forms. Each defect is in its lowest held charge, and a group such as OH is whole unless a note says otherwise. A layer's band edges are calculated apart, in the same functional on a k-mesh, and lined up by the potential at its inner atoms. They are the bulk material's, and lack a thin layer's confinement, though a monolayer's are those of the lone sheet. A crystal's have r²SCAN's shift from spin–orbit coupling, which nothing else has, and a glass's lie in the tails of its bands. Against 10 measured activation energies of H₂'s reaction with dangling bonds and of the H's loss, with zero-point terms, HSE06 was 0.35 eV off on average (16% of their size). That missed our marks, but beat predicting no change between like cases. The others' mean misses were: HISS 0.36 eV (17%), r²SCAN 0.39 eV (18%). At the Si and Ge of a channel, its barriers counted from H₂ in the gas were on average 0.33 eV too low (21%), and its energies to free an H atom 0.48 eV too high (18%). Some of the measured barriers count from H₂ dissolved in the oxide, which could move that first error by 0.1 eV (6%) either way. Those are all in Si, SiGe, SiC or SiO₂, and no other material's, passivant's or step's energy was checked. r²SCAN's anharmonic X–H stretches were on average 2.6% from 12 measured ones, some of them on free surfaces. That failed our check, as it did no better between like cases than predicting no change. Against 10 measured levels of dangling bonds at Si and SiC under SiO₂, HSE06 was 0.58 eV off on average (28% of the gap). That failed our check, as it did no better between like cases than predicting no change. On Si its +1/0 levels were on average 0.31 eV too low (28%), and its 0/−1 levels 0.13 eV too high (12%). On SiC those of a C adatom over a second-layer C, which may not be the measured centre, were 2.01 eV too high (62%). Against 46 measured levels of main-group defects in bulk crystals, placed in the middle of such stacks' channels, HSE06 gave a value for 43, and was 0.13 eV off on average (7% of the gap). That missed our marks, but beat predicting no change between like cases. Against 24 measured levels of transition metals placed likewise, HSE06 was 0.18 eV off on average (13% of the gap). That passed our check. Against 9 measured levels in insulators, which are less surely assigned, HSE06 gave a value for 7, and was 0.54 eV off on average (8% of the insulator's calculated gap), mostly too low. That missed our marks, but beat predicting no change between like cases. Against 36 measured valence offsets at insulators, HSE06 was 0.73 eV off on average (36% of their size), mostly too low. That missed our marks, but beat predicting no change between like cases. HSE06's isotropic hyperfine couplings were a median of 22% from 9 measured ones. That missed our marks, but beat predicting no change between like cases. For Al₂O₃ on cation-terminated In₀.₅Ga₀.₅As(001), the HSE06 barrier for holes from In₀.₅Ga₀.₅As into amorphous Al₂O₃, as a mean over its interfaces, is 0.50 eV (19%) under one laboratory's measurement. For Al₂O₃ on cation-terminated In₀.₅Ga₀.₅As(001), the HSE06 barrier for electrons from the valence edge of In₀.₅Ga₀.₅As into amorphous Al₂O₃, as a mean over its interfaces, is 0.08 eV (2%) under the median of 2 laboratories' measurements. On Al₂O₃ on cation-terminated In₀.₅Ga₀.₅As(001): The disorder of so small a cell leaves a built-in field of about 0.5 V/nm in the film, in HSE06, which shifts its levels with depth."], "members": [{"member": "a dangling bond on Ga, backed by two As and one O, at H114, 0.4 Å into the In₀.₅Ga₀.₅As from interface 1, the upper cation-terminated (001) face of In₀.₅Ga₀.₅As under Al₂O₃", "note": "At mid-gap HSE06 has the charge +1 when bare, and 0 with the passivant.", "HSE06": 2.48, "HISS": 2.58, "r²SCAN": 2.64}, {"member": "a dangling bond on Ga, backed by two As and one O, at H122, 0.3 Å into the In₀.₅Ga₀.₅As from interface 2, the lower cation-terminated (001) face of In₀.₅Ga₀.₅As under Al₂O₃", "note": "At mid-gap HSE06 has the charge +1 when bare, and 0 with the passivant.", "HSE06": 2.08, "HISS": 2.17, "r²SCAN": 2.25}], "agreement": {"margin": 0.05, "all methods": {"on_each_member's_sign": {"agree": 2, "disagree": 0}, "on_each_pair's_order": {"agree": 1, "disagree": 0}}, "HISS against HSE06": {"on_each_member's_sign": {"agree": 2, "disagree": 0}, "on_each_pair's_order": {"agree": 1, "disagree": 0}, "mean_difference": 0.095, "mean_absolute_difference_as_percent_of_the_mean_size": 4.2, "mean_absolute_difference_in_changes_between_members_as_percent_of_their_mean_size": 2.5}, "r²SCAN against HSE06": {"on_each_member's_sign": {"agree": 2, "disagree": 0}, "on_each_pair's_order": {"agree": 1, "disagree": 0}, "mean_difference": 0.165, "mean_absolute_difference_as_percent_of_the_mean_size": 7.2, "mean_absolute_difference_in_changes_between_members_as_percent_of_their_mean_size": 2.5}}}, {"quantity": "the energy that passivation takes up, in eV, with atoms exchanged with their elements and the Fermi level at mid-gap in In₀.₅Ga₀.₅As", "methods_and_checks": ["Plane-wave PAW DFT, with waves that fade out about a cutoff of 510 eV and end at 561, the one k-point (¼, ¼, ¼) and 0.01 eV of Gaussian smearing. The meta-GGA r²SCAN and the screened hybrid HSE06 each relaxed all the atoms, at a fixed lattice. The learned potential PET-MAD proposed the forms. Each defect is in its lowest held charge, and a group such as OH is whole unless a note says otherwise. A layer's band edges are calculated apart, in the same functional on a k-mesh, and lined up by the potential at its inner atoms. They are the bulk material's, and lack a thin layer's confinement, though a monolayer's are those of the lone sheet. A crystal's have r²SCAN's shift from spin–orbit coupling, which nothing else has, and a glass's lie in the tails of its bands. Against 10 measured activation energies of H₂'s reaction with dangling bonds and of the H's loss, with zero-point terms, HSE06 was 0.35 eV off on average (16% of their size). That missed our marks, but beat predicting no change between like cases. The others' mean misses were: HISS 0.36 eV (17%), r²SCAN 0.39 eV (18%). At the Si and Ge of a channel, its barriers counted from H₂ in the gas were on average 0.33 eV too low (21%), and its energies to free an H atom 0.48 eV too high (18%). Some of the measured barriers count from H₂ dissolved in the oxide, which could move that first error by 0.1 eV (6%) either way. Those are all in Si, SiGe, SiC or SiO₂, and no other material's, passivant's or step's energy was checked. r²SCAN's anharmonic X–H stretches were on average 2.6% from 12 measured ones, some of them on free surfaces. That failed our check, as it did no better between like cases than predicting no change. Against 10 measured levels of dangling bonds at Si and SiC under SiO₂, HSE06 was 0.58 eV off on average (28% of the gap). That failed our check, as it did no better between like cases than predicting no change. On Si its +1/0 levels were on average 0.31 eV too low (28%), and its 0/−1 levels 0.13 eV too high (12%). On SiC those of a C adatom over a second-layer C, which may not be the measured centre, were 2.01 eV too high (62%). Against 46 measured levels of main-group defects in bulk crystals, placed in the middle of such stacks' channels, HSE06 gave a value for 43, and was 0.13 eV off on average (7% of the gap). That missed our marks, but beat predicting no change between like cases. Against 24 measured levels of transition metals placed likewise, HSE06 was 0.18 eV off on average (13% of the gap). That passed our check. Against 9 measured levels in insulators, which are less surely assigned, HSE06 gave a value for 7, and was 0.54 eV off on average (8% of the insulator's calculated gap), mostly too low. That missed our marks, but beat predicting no change between like cases. Against 36 measured valence offsets at insulators, HSE06 was 0.73 eV off on average (36% of their size), mostly too low. That missed our marks, but beat predicting no change between like cases. HSE06's isotropic hyperfine couplings were a median of 22% from 9 measured ones. That missed our marks, but beat predicting no change between like cases. For Al₂O₃ on cation-terminated In₀.₅Ga₀.₅As(001), the HSE06 barrier for holes from In₀.₅Ga₀.₅As into amorphous Al₂O₃, as a mean over its interfaces, is 0.50 eV (19%) under one laboratory's measurement. For Al₂O₃ on cation-terminated In₀.₅Ga₀.₅As(001), the HSE06 barrier for electrons from the valence edge of In₀.₅Ga₀.₅As into amorphous Al₂O₃, as a mean over its interfaces, is 0.08 eV (2%) under the median of 2 laboratories' measurements. On Al₂O₃ on cation-terminated In₀.₅Ga₀.₅As(001): The disorder of so small a cell leaves a built-in field of about 0.5 V/nm in the film, in HSE06, which shifts its levels with depth."], "members": [{"member": "a dangling bond on Ga, backed by two As and one O, at H114, 0.4 Å into the In₀.₅Ga₀.₅As from interface 1, the upper cation-terminated (001) face of In₀.₅Ga₀.₅As under Al₂O₃", "note": "At mid-gap HSE06 has the charge +1 when bare, and 0 with the passivant.", "HSE06": -0.21, "HISS": -0.32, "r²SCAN": -0.31}, {"member": "a dangling bond on Ga, backed by two As and one O, at H122, 0.3 Å into the In₀.₅Ga₀.₅As from interface 2, the lower cation-terminated (001) face of In₀.₅Ga₀.₅As under Al₂O₃", "note": "At mid-gap HSE06 has the charge +1 when bare, and 0 with the passivant.", "HSE06": 0.19, "HISS": 0.09, "r²SCAN": 0.08}], "agreement": {"margin": 0.05, "all methods": {"on_each_member's_sign": {"agree": 2, "disagree": 0}, "on_each_pair's_order": {"agree": 1, "disagree": 0}}, "HISS against HSE06": {"on_each_member's_sign": {"agree": 2, "disagree": 0}, "on_each_pair's_order": {"agree": 1, "disagree": 0}, "mean_difference": -0.105, "mean_absolute_difference_as_percent_of_the_mean_size": 52.5, "mean_absolute_difference_in_changes_between_members_as_percent_of_their_mean_size": 2.5}, "r²SCAN against HSE06": {"on_each_member's_sign": {"agree": 2, "disagree": 0}, "on_each_pair's_order": {"agree": 1, "disagree": 0}, "mean_difference": -0.105, "mean_absolute_difference_as_percent_of_the_mean_size": 52.5, "mean_absolute_difference_in_changes_between_members_as_percent_of_their_mean_size": 2.5}}}]}